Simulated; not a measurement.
{"material": "Ni₂B on Ge(110)", "family": "metallic compounds on silicon and germanium", "design": {"semiconductor": "Ge", "face": "(110)", "contact": "Ni2B"}, "name": "Ni₂B on Ge(110)", "semiconductor": "Ge", "semiconductor_face": "(110)", "contact": "Ni2B", "contact_structure": "relaxed from COD 1511265", "contact_space_group": "I4/mcm", "spin": "none, so any magnetic order is left out", "terminating_element": null, "segregated_element": null, "method": "Periodic cells of alternating semiconductor and contact, each with two interfaces and its own orientation of the contact, which takes the strain. The learned potential PET-MAD chose each cell's endings and arrangement. Our DFT code then relaxed all but the semiconductor's middle in r²SCAN (PAW, 480 eV). A barrier joins r²SCAN's Fermi level to the bulk's HSE06 band edges through the electrostatic potential in that middle, with spin–orbit coupling in the valence edge. It and the interface energy are means of the cell's two interfaces. The interface energy is against the bulk semiconductor and the strained contact, whose strain energy is the learned potential's, at the chemical potentials given, and against the pure element for any added atoms. A relaxation has settled once its forces are under 0.12 eV/Å and the next step promises under 0.03 eV, or once they are under 0.35 eV/Å and two steps have gained under 0.03 eV.", "check_against_measurements": {"summary": "This method failed its comparison with measurements on such contacts. Against published barriers of 12 compound contacts on Si and Ge, half of them sputtered nitrides and most with one reading, it was 0.30 eV off (root mean square). The difference between two contacts was 0.36 eV off, which is worse than the 0.26 eV of predicting none, and had the right sign in only 7 of 18 pairs that differ by 0.2 eV or more. Three of the nitrides, including the worst miss, had an amorphous layer at the interface, which the calculation lacks, but it fails without them too. SiGe and interface energies are unchecked. So these values are this method's, and aren't known to be a real contact's.", "properties": {}}, "known_limit": "In the comparison with measurements, six of the seven contacts on Ge whose electron barriers were calculated under 0.35 eV measure 0.49 to 0.60 eV. So a low calculated electron barrier on Ge, or a high one for holes, is probably not a real contact's.", "notes": ["every interface is clean and at 0 K; the search lets the outer 3 to 4 Å of each crystal mix, which for a reactive metal can take up most or all of the contact, as that may be only 11 Å thick", "the search is short and can miss the lowest arrangement, and the barriers have no image lowering or band bending", "the k-mesh is shifted to leave out the zone's centre, so states at a band's very edge aren't sampled; a negative barrier means that the Fermi level lies in the band, and its size is rough", "VASP supplied the band edges' small steps from the k-mesh to the true extrema, and the spin–orbit shift"], "electron_barrier_eV": 0.53, "hole_barrier_eV": 0.13, "hse06_band_gap_eV": 0.65, "interface_energy_J_per_m2": 0.93, "values_are": "means over the cells", "cells_without_a_result": 0, "barrier_standard_error_eV": 0.1, "barrier_standard_error_is": "from the 0.14 eV by which such a contact's cells usually scatter", "chemical_potentials_against_the_elements_eV": {"Ge": 0.0, "Ni": -0.22, "B": -0.43}, "cells": [{"contact_face": "(101)", "contact_strains_percent": [4.8, -2.8], "area_angstrom2": 113.9, "formula": "B52Ge131Ni114", "electron_barrier_eV": 0.55, "hole_barrier_eV": 0.1, "interface_energy_J_per_m2": 1.03, "k_mesh": [4, 2, 1], "largest_force_eV_per_angstrom": 0.057, "relaxation_settled": true, "thickest_mixed_layer_angstrom": 1.2, "contact_atoms": 166, "contact_atoms_over_3.6_angstrom_from_the_semiconductors": 97, "structure_from_the_learned_potential": {"lattice_angstrom": [[-8.027, 5.676, 0.0], [-4.013, -11.351, 0.0], [2.744, -4.346, 38.893]], "species": ["Ni", "Ni", "Ni", "Ni", "Ni", "Ni", "Ni", "Ni", "Ni", "Ni", "Ni", "Ni", "Ni", "Ni", "B", "B", "B", "B", "B", "B", "B", "Ni", "Ni", "Ni", "Ni", "Ni", "Ni", "Ni", "Ni", "Ni", "B", "B", "Ni", "Ni", "B", "Ni", "Ni", "Ni", "Ni", "Ni", "Ni", "Ni", "Ni", "Ni", "Ge", "Ge", "Ge", "Ge", "Ge", "Ge", "Ge", "Ge", "Ge", "Ge", "Ni", "Ge", "Ge", "Ge", "Ge", "Ge", "Ge", "Ge", "Ge", "Ge", "Ge", "Ge", "Ge", "Ge", "Ge", "Ge", "Ge", "Ge", "Ge", "Ge", "Ge", "Ge", "Ge", "Ge", "Ge", "Ge", "Ge", "Ge", "Ge", "Ge", "Ge", "Ge", "Ge", "Ge", "Ge", "Ge", "Ge", "Ge", "Ge", "Ge", "Ge", "Ge", "Ge", "Ge", "Ge", "Ge", "Ge", "Ge", "Ge", "Ge", "Ge", "Ge", "Ge", "Ge", "Ge", "Ge", "Ge", "Ge", "Ge", "Ge", "Ge", "Ge", "Ge", "Ge", "Ge", "Ge", "Ge", "Ge", "Ge", "Ge", "Ge", "Ge", "Ge", "Ge", "Ge", "Ge", "Ge", "Ge", "Ge", "Ge", "Ge", "Ge", "Ge", "Ge", "Ge", "Ge", "Ge", "Ge", "Ge", "Ge", "Ge", "Ge", "Ge", "Ge", "Ge", "Ge", "Ge", "Ge", "Ge", "Ge", "Ge", "Ge", "Ge", "Ge", "Ge", "Ge", "Ge", "Ge", "Ge", "Ge", "Ge", "Ge", "Ge", "Ge", "Ge", "Ge", "Ni", "Ni", "Ge", "Ge", "Ge", "Ge", "Ge", "Ge", "Ni", "Ni", "Ni", "Ni", "Ni", "Ni", "Ni", "Ni", "Ni", "Ni", "Ni", "Ni", "Ni", "B", "B", "B", "B", "B", "B", "B", "Ni", "Ni", "Ni", "Ni", "Ni", "Ni", "Ni", "Ni", "B", "B", "B", "B", "B", "B", "B", "Ni", "Ni", "Ni", "Ni", "Ni", "Ni", "Ni", "Ni", "Ni", "Ni", "Ni", "Ni", "Ni", "Ni", "B", "B", "B", "B", "B", "B", "B", "Ni", "Ni", "Ni", "Ni", "Ni", "Ni", "Ni", "Ni", "Ni", "Ni", "Ni", "Ni", "Ni", "Ni", "B", "B", "B", "B", "B", "B", "B", "Ni", "Ni", "Ni", "Ni", "Ni", "Ni", "Ni", "Ni", "Ni", "Ni", "Ni", "Ni", "Ni", "Ni", "B", "B", "B", "B", "B", "B", "B", "Ni", "Ni", "Ni", "Ni", "Ni", "Ni", "Ni", "Ni", "Ni", "Ni", "Ni", "Ni", "Ni", "Ni", "B", "B", "B", "B", "B", "B", "B"], "cartesian_positions_angstrom": [[-10.036, -2.035, -16.743], [-1.958, -3.647, -16.72], [-6.006, -2.843, -16.696], [-10.011, -6.081, -16.652], [-6.027, -6.902, -16.66], [-5.977, 1.214, -16.654], [-1.972, 0.444, -16.653], [-2.641, -5.672, -15.728], [-2.589, -1.602, -15.703], [-10.683, -4.027, -15.686], [-6.601, 3.25, -15.617], [-6.589, -4.871, -15.588], [-6.641, -0.814, -15.617], [-6.611, -8.908, -15.522], [-8.773, -0.885, -15.45], [-8.709, 3.19, -15.401], [-4.726, -1.727, -15.398], [-8.781, -4.948, -15.37], [-4.709, 2.379, -15.33], [-4.747, -9.779, -15.354], [-4.753, -5.758, -15.349], [-8.23, -2.859, -15.163], [-4.145, -3.703, -15.162], [-8.128, 1.124, -15.175], [-4.231, -7.707, -15.096], [-8.136, 5.232, -15.095], [-4.147, 0.352, -15.07], [-8.164, -6.909, -15.017], [-6.086, -2.813, -14.102], [-1.979, -3.555, -14.073], [-9.602, 0.102, -14.047], [-9.679, -3.917, -14.002], [-10.062, -1.829, -14.015], [-6.046, 1.453, -13.967], [-1.567, -1.518, -13.951], [-1.973, 0.494, -13.848], [-10.045, -5.875, -13.748], [-6.005, -6.675, -13.712], [-3.64, -1.708, -13.567], [-3.773, -9.655, -13.534], [-3.614, -5.562, -13.543], [-7.85, -4.689, -13.513], [-7.826, 3.226, -13.465], [-3.84, 2.462, -13.39], [-5.994, -0.726, -13.296], [-8.165, 1.013, -12.726], [-7.989, -2.37, -12.666], [-5.59, -4.546, -12.646], [-8.106, 5.296, -12.466], [-3.852, 0.304, -12.435], [-5.737, -8.805, -12.398], [-8.079, -6.706, -12.404], [-5.916, 2.929, -12.147], [-3.221, -3.472, -12.145], [-9.912, -3.407, -12.11], [-3.565, -7.412, -12.112], [-8.038, 0.196, -10.277], [-5.937, -4.521, -10.123], [-8.034, -5.79, -10.058], [-4.042, -11.252, -10.008], [-5.942, -9.704, -10.003], [-9.975, -4.285, -10.024], [-4.012, 0.343, -9.97], [-2.185, -4.324, -10.002], [-6.072, 1.682, -9.965], [-3.973, -6.015, -9.955], [-6.003, -2.888, -8.169], [-7.989, -1.37, -8.179], [-4.05, -1.364, -8.12], [-8.108, 4.276, -8.052], [-2.085, -2.829, -8.048], [-9.94, -2.879, -8.026], [-8.017, -7.096, -7.998], [-5.998, -8.463, -7.938], [-6.063, 2.944, -7.927], [-3.934, -7.213, -7.892], [-6.02, -4.257, -6.02], [-6.02, 1.419, -6.02], [-2.007, -4.257, -6.02], [-2.007, 1.419, -6.02], [-10.033, -4.257, -6.02], [-4.013, 0.0, -6.02], [-8.027, -5.676, -6.02], [0.0, 0.0, -6.02], [-4.013, -5.676, -6.02], [-8.027, 0.0, -6.02], [-4.013, -1.419, -4.013], [-8.027, -7.095, -4.013], [-8.027, 4.257, -4.013], [-4.013, -7.095, -4.013], [-8.027, -1.419, -4.013], [-6.02, -8.514, -4.013], [-6.02, -2.838, -4.013], [-10.033, -2.838, -4.013], [-2.007, -2.838, -4.013], [-6.02, 2.838, -4.013], [-2.007, 1.419, -2.007], [-6.02, -4.257, -2.007], [-10.033, -4.257, -2.007], [-2.007, -4.257, -2.007], [-6.02, 1.419, -2.007], [-4.013, -5.676, -2.007], [-4.013, 0.0, -2.007], [-8.027, 0.0, -2.007], [0.0, 0.0, -2.007], [-8.027, -5.676, -2.007], [-4.013, -7.095, 0.0], [-4.013, -1.419, 0.0], [-8.027, -1.419, 0.0], [-8.027, 4.257, 0.0], [-8.027, -7.095, 0.0], [-2.007, -2.838, 0.0], [-6.02, -8.514, 0.0], [-6.02, 2.838, 0.0], [-10.033, -2.838, 0.0], [-6.02, -2.838, 0.0], [-2.007, -4.257, 2.007], [-2.007, 1.419, 2.007], [-6.02, 1.419, 2.007], [-10.033, -4.257, 2.007], [-6.02, -4.257, 2.007], [0.0, 0.0, 2.007], [-4.013, -5.676, 2.007], [-8.027, -5.676, 2.007], [-8.027, 0.0, 2.007], [-4.013, 0.0, 2.007], [-8.027, 4.257, 4.013], [-4.013, -7.095, 4.013], [-8.027, -7.095, 4.013], [-8.027, -1.419, 4.013], [-4.013, -1.419, 4.013], [-10.033, -2.838, 4.013], [-2.007, -2.838, 4.013], [-6.02, -2.838, 4.013], [-6.02, 2.838, 4.013], [-6.02, -8.514, 4.013], [-10.033, -4.257, 6.02], [-2.007, -4.257, 6.02], [-6.02, -4.257, 6.02], [-6.02, 1.419, 6.02], [-2.007, 1.419, 6.02], [-8.027, 0.0, 6.02], [0.0, 0.0, 6.02], [-4.013, 0.0, 6.02], [-8.027, -5.676, 6.02], [-4.013, -5.676, 6.02], [-4.002, -1.484, 7.988], [-6.024, -8.496, 7.991], [-8.042, -1.391, 8.016], [-4.061, -7.068, 8.015], [-10.07, -2.771, 8.0], [-6.046, -2.803, 8.013], [-8.054, -7.08, 8.059], [-8.003, 4.19, 8.063], [-5.995, 2.766, 8.096], [-2.013, -2.895, 8.104], [-1.927, 1.208, 9.804], [-8.062, -5.478, 9.948], [-7.984, 0.048, 10.0], [-4.139, -5.63, 9.998], [-3.92, -0.19, 10.033], [-10.103, -4.12, 10.015], [-6.047, -4.085, 10.101], [-7.857, 5.545, 10.122], [-2.04, -4.32, 10.18], [-5.803, 1.386, 10.205], [-6.45, -8.754, 11.739], [-8.236, -6.732, 12.063], [-8.573, -1.307, 12.061], [-5.005, -6.712, 12.087], [-4.906, 2.351, 12.196], [-0.909, 0.613, 12.216], [-6.907, 4.455, 12.342], [-2.898, -0.609, 12.37], [-10.418, -3.1, 12.343], [-6.285, -3.595, 12.61], [-2.338, -4.296, 12.687], [-6.307, 0.505, 12.809], [-2.759, -6.509, 13.556], [-6.729, -5.648, 13.622], [-6.823, -1.596, 13.678], [-4.442, -8.57, 13.66], [-2.835, 1.529, 13.702], [-10.778, -4.904, 13.71], [-6.883, 2.568, 13.764], [-2.838, -2.361, 13.8], [-8.503, 0.383, 13.925], [-4.412, -4.476, 13.985], [-8.456, -3.691, 13.968], [-0.493, -1.237, 14.096], [-4.497, -0.465, 14.153], [-8.899, -5.716, 14.118], [-8.939, 2.436, 14.146], [-4.909, -2.474, 14.147], [-4.907, 1.664, 14.174], [-4.906, -10.55, 14.171], [-4.836, -6.555, 14.188], [-8.92, -1.67, 14.249], [-8.397, -7.714, 14.282], [-10.351, -2.748, 15.236], [-6.194, -7.624, 15.244], [-6.307, -3.56, 15.283], [-2.285, -4.355, 15.325], [-6.345, 0.562, 15.332], [-10.356, -6.758, 15.314], [-2.328, -0.3, 15.35], [-9.736, -4.722, 15.53], [-5.688, -5.541, 15.528], [-5.736, -9.592, 15.55], [-9.742, -0.667, 15.547], [-5.75, -1.474, 15.583], [-1.737, -2.266, 15.592], [-5.761, 2.613, 15.605], [-7.816, -5.622, 15.804], [-3.78, -6.412, 15.837], [-3.829, 1.711, 15.882], [-3.861, -10.46, 15.863], [-7.899, 2.515, 15.901], [-7.84, -1.544, 15.894], [-3.882, -2.362, 15.926], [-8.486, -3.595, 16.862], [-4.472, -4.404, 16.889], [-8.49, 0.486, 16.916], [-4.481, -0.303, 16.917], [-8.478, -7.602, 16.905], [-0.467, -1.118, 16.925], [-4.446, -8.424, 16.9], [-6.584, -8.523, 17.159], [-10.615, -3.667, 17.143], [-6.598, -4.486, 17.157], [-2.604, -1.224, 17.205], [-6.611, 3.645, 17.177], [-2.578, -5.283, 17.194], [-6.601, -0.411, 17.195], [-2.054, 0.833, 17.454], [-10.081, -5.655, 17.428], [-6.06, -6.494, 17.401], [-2.061, -3.23, 17.452], [-6.078, 1.644, 17.459], [-10.075, -1.633, 17.408], [-6.069, -2.437, 17.429], [-3.955, -10.377, 18.499], [-7.958, -5.516, 18.467], [-3.947, -6.335, 18.48], [-7.979, 2.606, 18.517], [-3.956, 1.797, 18.498], [-7.97, -1.464, 18.492], [-3.962, -2.266, 18.515], [-3.43, -0.199, 18.766], [-7.448, 4.652, 18.76], [-7.442, -7.51, 18.745], [-3.427, -4.265, 18.754], [-7.448, 0.598, 18.757], [-3.431, -8.328, 18.756], [-7.442, -3.462, 18.736], [-1.564, -1.108, 19.044], [-5.578, 3.752, 19.02], [-5.574, -8.423, 19.011], [-9.584, 0.508, 19.035], [-5.567, -0.296, 19.034], [-9.582, -3.559, 18.994], [-5.56, -4.365, 19.003], [-2.144, 0.921, 20.121], [-10.195, -5.572, 20.094], [-6.155, -6.386, 20.062], [-2.14, -3.134, 20.118], [-6.181, 1.733, 20.101], [-10.177, -1.53, 20.076], [-6.149, -2.331, 20.068], [-4.286, 0.825, 20.354], [-0.287, 0.011, 20.372], [-8.316, -6.479, 20.322], [-4.273, -3.232, 20.365], [-8.306, 1.637, 20.376], [-4.295, -7.294, 20.346], [-8.307, -2.431, 20.341], [-3.736, -1.166, 20.623], [-7.802, 3.692, 20.636], [-7.789, -8.476, 20.61], [-3.742, -5.239, 20.593], [-7.777, -0.367, 20.602], [-3.773, -9.298, 20.612], [-7.785, -4.428, 20.579], [-1.646, -1.0, 21.737], [-5.691, 3.842, 21.677], [-5.668, -8.336, 21.648], [-9.672, 0.606, 21.683], [-5.657, -0.205, 21.659], [-9.698, -3.481, 21.649], [-5.656, -4.275, 21.609], [-5.09, -2.196, 21.916], [-1.106, -2.997, 22.014], [-5.134, 1.824, 21.919], [-5.133, -6.261, 21.911], [-9.146, -1.422, 21.911], [-5.135, -10.3, 22.027], [-9.182, -5.486, 21.932]]}, "structure_relaxed_in_r2scan": {"lattice_angstrom": [[-8.027, 5.676, 0.0], [-4.013, -11.351, 0.0], [2.742, -4.328, 38.861]], "species": ["Ni", "Ni", "Ni", "Ni", "Ni", "Ni", "Ni", "Ni", "Ni", "Ni", "Ni", "Ni", "Ni", "Ni", "B", "B", "B", "B", "B", "B", "B", "Ni", "Ni", "Ni", "Ni", "Ni", "Ni", "Ni", "Ni", "Ni", "B", "B", "Ni", "Ni", "B", "Ni", "Ni", "Ni", "Ni", "Ni", "Ni", "Ni", "Ni", "Ni", "Ge", "Ge", "Ge", "Ge", "Ge", "Ge", "Ge", "Ge", "Ge", "Ge", "Ni", "Ge", "Ge", "Ge", "Ge", "Ge", "Ge", "Ge", "Ge", "Ge", "Ge", "Ge", "Ge", "Ge", "Ge", "Ge", "Ge", "Ge", "Ge", "Ge", "Ge", "Ge", "Ge", "Ge", "Ge", "Ge", "Ge", "Ge", "Ge", "Ge", "Ge", "Ge", "Ge", "Ge", "Ge", "Ge", "Ge", "Ge", "Ge", "Ge", "Ge", "Ge", "Ge", "Ge", "Ge", "Ge", "Ge", "Ge", "Ge", "Ge", "Ge", "Ge", "Ge", "Ge", "Ge", "Ge", "Ge", "Ge", "Ge", "Ge", "Ge", "Ge", "Ge", "Ge", "Ge", "Ge", "Ge", "Ge", "Ge", "Ge", "Ge", "Ge", "Ge", "Ge", "Ge", "Ge", "Ge", "Ge", "Ge", "Ge", "Ge", "Ge", "Ge", "Ge", "Ge", "Ge", "Ge", "Ge", "Ge", "Ge", "Ge", "Ge", "Ge", "Ge", "Ge", "Ge", "Ge", "Ge", "Ge", "Ge", "Ge", "Ge", "Ge", "Ge", "Ge", "Ge", "Ge", "Ge", "Ge", "Ge", "Ge", "Ge", "Ge", "Ge", "Ge", "Ge", "Ni", "Ni", "Ge", "Ge", "Ge", "Ge", "Ge", "Ge", "Ni", "Ni", "Ni", "Ni", "Ni", "Ni", "Ni", "Ni", "Ni", "Ni", "Ni", "Ni", "Ni", "B", "B", "B", "B", "B", "B", "B", "Ni", "Ni", "Ni", "Ni", "Ni", "Ni", "Ni", "Ni", "B", "B", "B", "B", "B", "B", "B", "Ni", "Ni", "Ni", "Ni", "Ni", "Ni", "Ni", "Ni", "Ni", "Ni", "Ni", "Ni", "Ni", "Ni", "B", "B", "B", "B", "B", "B", "B", "Ni", "Ni", "Ni", "Ni", "Ni", "Ni", "Ni", "Ni", "Ni", "Ni", "Ni", "Ni", "Ni", "Ni", "B", "B", "B", "B", "B", "B", "B", "Ni", "Ni", "Ni", "Ni", "Ni", "Ni", "Ni", "Ni", "Ni", "Ni", "Ni", "Ni", "Ni", "Ni", "B", "B", "B", "B", "B", "B", "B", "Ni", "Ni", "Ni", "Ni", "Ni", "Ni", "Ni", "Ni", "Ni", "Ni", "Ni", "Ni", "Ni", "Ni", "B", "B", "B", "B", "B", "B", "B"], "cartesian_positions_angstrom": [[-10.028, -2.031, -16.723], [-1.958, -3.652, -16.697], [-6.015, -2.853, -16.686], [-10.01, -6.09, -16.625], [-6.015, -6.905, -16.648], [-5.977, 1.197, -16.646], [-1.966, 0.432, -16.637], [-2.645, -5.676, -15.712], [-2.572, -1.601, -15.676], [-10.672, -4.027, -15.668], [-6.596, 3.224, -15.594], [-6.594, -4.894, -15.574], [-6.632, -0.82, -15.591], [-6.608, -8.916, -15.525], [-8.764, -0.89, -15.443], [-8.711, 3.184, -15.386], [-4.717, -1.734, -15.404], [-8.777, -4.959, -15.357], [-4.708, 2.364, -15.329], [-4.746, -9.782, -15.337], [-4.744, -5.754, -15.331], [-8.233, -2.873, -15.157], [-4.125, -3.704, -15.16], [-8.123, 1.128, -15.15], [-4.207, -7.711, -15.093], [-8.134, 5.226, -15.079], [-4.147, 0.344, -15.07], [-8.15, -6.919, -15.028], [-6.075, -2.848, -14.127], [-1.976, -3.566, -14.024], [-9.585, 0.1, -14.053], [-9.672, -3.951, -13.982], [-10.042, -1.824, -13.999], [-6.016, 1.418, -13.926], [-1.563, -1.524, -13.92], [-1.969, 0.497, -13.835], [-10.032, -5.923, -13.762], [-5.97, -6.686, -13.688], [-3.647, -1.709, -13.564], [-3.761, -9.658, -13.516], [-3.597, -5.539, -13.522], [-7.84, -4.718, -13.509], [-7.812, 3.216, -13.466], [-3.813, 2.481, -13.404], [-5.991, -0.777, -13.273], [-8.161, 1.019, -12.689], [-7.968, -2.402, -12.666], [-5.598, -4.54, -12.619], [-8.111, 5.287, -12.456], [-3.874, 0.315, -12.442], [-5.74, -8.831, -12.357], [-8.058, -6.714, -12.363], [-5.896, 2.945, -12.138], [-3.243, -3.449, -12.114], [-9.917, -3.37, -12.099], [-3.592, -7.409, -12.119], [-8.067, 0.288, -10.211], [-5.947, -4.536, -10.096], [-8.051, -5.792, -10.02], [-4.045, -11.26, -9.995], [-5.949, -9.72, -9.99], [-9.99, -4.279, -10.02], [-4.024, 0.341, -9.971], [-2.224, -4.283, -9.982], [-6.052, 1.709, -9.965], [-3.972, -6.016, -9.958], [-5.999, -2.886, -8.166], [-7.992, -1.384, -8.179], [-4.056, -1.358, -8.114], [-8.107, 4.274, -8.04], [-2.091, -2.814, -8.023], [-9.951, -2.882, -8.027], [-8.02, -7.106, -7.979], [-6.003, -8.467, -7.934], [-6.066, 2.945, -7.911], [-3.944, -7.21, -7.89], [-6.02, -4.257, -6.02], [-6.02, 1.419, -6.02], [-2.007, -4.257, -6.02], [-2.007, 1.419, -6.02], [-10.033, -4.257, -6.02], [-4.013, 0.0, -6.02], [-8.027, -5.676, -6.02], [0.0, 0.0, -6.02], [-4.013, -5.676, -6.02], [-8.027, 0.0, -6.02], [-4.013, -1.419, -4.013], [-8.027, -7.095, -4.013], [-8.027, 4.257, -4.013], [-4.013, -7.095, -4.013], [-8.027, -1.419, -4.013], [-6.02, -8.514, -4.013], [-6.02, -2.838, -4.013], [-10.033, -2.838, -4.013], [-2.007, -2.838, -4.013], [-6.02, 2.838, -4.013], [-2.007, 1.419, -2.007], [-6.02, -4.257, -2.007], [-10.033, -4.257, -2.007], [-2.007, -4.257, -2.007], [-6.02, 1.419, -2.007], [-4.013, -5.676, -2.007], [-4.013, 0.0, -2.007], [-8.027, 0.0, -2.007], [0.0, 0.0, -2.007], [-8.027, -5.676, -2.007], [-4.013, -7.095, 0.0], [-4.013, -1.419, 0.0], [-8.027, -1.419, 0.0], [-8.027, 4.257, 0.0], [-8.027, -7.095, 0.0], [-2.007, -2.838, 0.0], [-6.02, -8.514, 0.0], [-6.02, 2.838, 0.0], [-10.033, -2.838, 0.0], [-6.02, -2.838, 0.0], [-2.007, -4.257, 2.007], [-2.007, 1.419, 2.007], [-6.02, 1.419, 2.007], [-10.033, -4.257, 2.007], [-6.02, -4.257, 2.007], [0.0, 0.0, 2.007], [-4.013, -5.676, 2.007], [-8.027, -5.676, 2.007], [-8.027, 0.0, 2.007], [-4.013, 0.0, 2.007], [-8.027, 4.257, 4.013], [-4.013, -7.095, 4.013], [-8.027, -7.095, 4.013], [-8.027, -1.419, 4.013], [-4.013, -1.419, 4.013], [-10.033, -2.838, 4.013], [-2.007, -2.838, 4.013], [-6.02, -2.838, 4.013], [-6.02, 2.838, 4.013], [-6.02, -8.514, 4.013], [-10.033, -4.257, 6.02], [-2.007, -4.257, 6.02], [-6.02, -4.257, 6.02], [-6.02, 1.419, 6.02], [-2.007, 1.419, 6.02], [-8.027, 0.0, 6.02], [0.0, 0.0, 6.02], [-4.013, 0.0, 6.02], [-8.027, -5.676, 6.02], [-4.013, -5.676, 6.02], [-3.994, -1.484, 7.985], [-6.016, -8.484, 7.98], [-8.038, -1.394, 8.013], [-4.054, -7.07, 8.012], [-10.065, -2.775, 8.004], [-6.042, -2.793, 8.006], [-8.054, -7.074, 8.055], [-8.007, 4.197, 8.067], [-5.999, 2.778, 8.086], [-2.01, -2.888, 8.09], [-1.924, 1.221, 9.783], [-8.064, -5.462, 9.94], [-7.977, 0.057, 9.987], [-4.142, -5.645, 10.005], [-3.907, -0.183, 10.023], [-10.111, -4.113, 10.037], [-6.043, -4.089, 10.084], [-7.869, 5.542, 10.136], [-2.044, -4.332, 10.156], [-5.793, 1.395, 10.198], [-6.482, -8.767, 11.716], [-8.214, -6.705, 12.041], [-8.579, -1.251, 12.056], [-5.036, -6.731, 12.075], [-4.906, 2.381, 12.208], [-0.93, 0.614, 12.216], [-6.894, 4.455, 12.363], [-2.914, -0.615, 12.362], [-10.378, -3.07, 12.372], [-6.259, -3.598, 12.599], [-2.303, -4.292, 12.672], [-6.292, 0.502, 12.821], [-2.736, -6.521, 13.538], [-6.711, -5.662, 13.608], [-6.823, -1.612, 13.677], [-4.455, -8.569, 13.642], [-2.85, 1.512, 13.697], [-10.784, -4.906, 13.696], [-6.885, 2.558, 13.777], [-2.834, -2.371, 13.803], [-8.49, 0.385, 13.939], [-4.406, -4.483, 13.948], [-8.445, -3.706, 13.952], [-0.494, -1.235, 14.115], [-4.498, -0.462, 14.147], [-8.914, -5.71, 14.11], [-8.941, 2.44, 14.15], [-4.907, -2.476, 14.149], [-4.909, 1.668, 14.171], [-4.926, -10.548, 14.174], [-4.84, -6.551, 14.178], [-8.903, -1.686, 14.249], [-8.405, -7.703, 14.28], [-10.343, -2.764, 15.22], [-6.194, -7.632, 15.236], [-6.297, -3.572, 15.274], [-2.292, -4.357, 15.32], [-6.34, 0.565, 15.339], [-10.366, -6.755, 15.312], [-2.327, -0.304, 15.354], [-9.736, -4.724, 15.552], [-5.683, -5.554, 15.526], [-5.741, -9.595, 15.561], [-9.731, -0.674, 15.545], [-5.739, -1.48, 15.58], [-1.742, -2.272, 15.61], [-5.764, 2.618, 15.606], [-7.822, -5.635, 15.788], [-3.771, -6.426, 15.81], [-3.834, 1.701, 15.872], [-3.865, -10.461, 15.852], [-7.908, 2.504, 15.902], [-7.826, -1.54, 15.883], [-3.881, -2.372, 15.922], [-8.478, -3.599, 16.842], [-4.471, -4.42, 16.869], [-8.487, 0.476, 16.904], [-4.483, -0.312, 16.911], [-8.479, -7.613, 16.899], [-0.469, -1.125, 16.916], [-4.447, -8.433, 16.89], [-6.582, -8.53, 17.15], [-10.606, -3.667, 17.136], [-6.595, -4.491, 17.145], [-2.602, -1.229, 17.208], [-6.613, 3.646, 17.178], [-2.571, -5.295, 17.178], [-6.594, -0.411, 17.201], [-2.06, 0.829, 17.449], [-10.081, -5.658, 17.42], [-6.062, -6.5, 17.387], [-2.066, -3.241, 17.445], [-6.077, 1.645, 17.451], [-10.071, -1.639, 17.388], [-6.067, -2.444, 17.413], [-3.958, -10.374, 18.484], [-7.957, -5.512, 18.452], [-3.946, -6.333, 18.462], [-7.983, 2.606, 18.508], [-3.96, 1.797, 18.492], [-7.966, -1.462, 18.479], [-3.964, -2.26, 18.506], [-3.433, -0.197, 18.767], [-7.451, 4.657, 18.759], [-7.445, -7.507, 18.741], [-3.43, -4.262, 18.745], [-7.451, 0.605, 18.756], [-3.427, -8.329, 18.743], [-7.443, -3.461, 18.725], [-1.564, -1.107, 19.034], [-5.578, 3.753, 19.014], [-5.575, -8.422, 18.998], [-9.588, 0.504, 19.018], [-5.569, -0.295, 19.026], [-9.578, -3.556, 18.98], [-5.56, -4.365, 18.987], [-2.152, 0.921, 20.111], [-10.192, -5.563, 20.074], [-6.155, -6.386, 20.05], [-2.137, -3.134, 20.101], [-6.177, 1.735, 20.091], [-10.173, -1.528, 20.063], [-6.148, -2.334, 20.058], [-4.284, 0.827, 20.349], [-0.279, 0.015, 20.357], [-8.315, -6.476, 20.312], [-4.265, -3.238, 20.341], [-8.298, 1.634, 20.359], [-4.289, -7.297, 20.319], [-8.3, -2.434, 20.316], [-3.745, -1.175, 20.619], [-7.802, 3.692, 20.625], [-7.789, -8.477, 20.604], [-3.752, -5.244, 20.58], [-7.774, -0.373, 20.591], [-3.774, -9.294, 20.597], [-7.787, -4.427, 20.566], [-1.653, -0.996, 21.715], [-5.692, 3.847, 21.665], [-5.671, -8.333, 21.638], [-9.67, 0.612, 21.658], [-5.662, -0.197, 21.653], [-9.693, -3.468, 21.634], [-5.662, -4.264, 21.606], [-5.094, -2.194, 21.9], [-1.108, -2.989, 21.991], [-5.138, 1.837, 21.913], [-5.136, -6.249, 21.89], [-9.149, -1.402, 21.898], [-5.133, -10.302, 21.984], [-9.181, -5.477, 21.902]]}}, {"contact_face": "(101)", "contact_strains_percent": [1.1, -5.9], "area_angstrom2": 91.1, "formula": "B48Ge104Ni108", "electron_barrier_eV": 0.5, "hole_barrier_eV": 0.15, "interface_energy_J_per_m2": 0.84, "rough_electron_barriers_at_the_semiconductors_upper_and_lower_faces_from_the_field_in_its_middle_eV": [0.58, 0.42], "k_mesh": [4, 2, 1], "largest_force_eV_per_angstrom": 0.043, "relaxation_settled": true, "thickest_mixed_layer_angstrom": 0.0, "contact_atoms": 156, "contact_atoms_over_3.6_angstrom_from_the_semiconductors": 102, "structure_from_the_learned_potential": {"lattice_angstrom": [[8.027, 0.0, 0.0], [0.0, 11.351, 0.0], [-1.12, -0.323, 40.661]], "species": ["Ni", "Ni", "Ni", "Ni", "Ni", "Ni", "B", "B", "B", "B", "B", "B", "Ni", "Ni", "Ni", "Ni", "Ni", "Ni", "B", "B", "B", "Ni", "B", "B", "Ni", "Ni", "Ni", "Ni", "Ni", "Ni", "Ni", "Ni", "Ni", "Ni", "Ni", "Ge", "Ge", "Ge", "Ge", "Ge", "Ge", "Ge", "Ge", "Ge", "Ge", "Ge", "Ge", "Ge", "Ge", "Ge", "Ge", "Ge", "Ge", "Ge", "Ge", "Ge", "Ge", "Ge", "Ge", "Ge", "Ge", "Ge", "Ge", "Ge", "Ge", "Ge", "Ge", "Ge", "Ge", "Ge", "Ge", "Ge", "Ge", "Ge", "Ge", "Ge", "Ge", "Ge", "Ge", "Ge", "Ge", "Ge", "Ge", "Ge", "Ge", "Ge", "Ge", "Ge", "Ge", "Ge", "Ge", "Ge", "Ge", "Ge", "Ge", "Ge", "Ge", "Ge", "Ge", "Ge", "Ge", "Ge", "Ge", "Ge", "Ge", "Ge", "Ge", "Ge", "Ge", "Ge", "Ge", "Ge", "Ge", "Ge", "Ge", "Ge", "Ge", "Ge", "Ge", "Ge", "Ge", "Ge", "Ge", "Ge", "Ge", "Ge", "Ge", "Ge", "Ge", "Ge", "Ge", "Ge", "Ge", "Ge", "Ge", "Ge", "Ge", "Ge", "Ge", "Ni", "Ni", "Ni", "Ni", "Ni", "Ni", "Ni", "Ni", "Ni", "Ni", "B", "Ni", "Ni", "Ni", "Ni", "Ni", "Ni", "Ni", "Ni", "B", "B", "B", "B", "B", "B", "Ni", "Ni", "Ni", "Ni", "Ni", "Ni", "Ni", "Ni", "Ni", "Ni", "Ni", "Ni", "B", "B", "B", "B", "B", "B", "Ni", "Ni", "Ni", "Ni", "Ni", "Ni", "Ni", "Ni", "Ni", "Ni", "Ni", "Ni", "B", "B", "B", "B", "B", "B", "Ni", "Ni", "Ni", "Ni", "Ni", "Ni", "Ni", "Ni", "Ni", "Ni", "Ni", "Ni", "B", "B", "B", "B", "B", "B", "Ni", "Ni", "Ni", "Ni", "Ni", "Ni", "Ni", "Ni", "Ni", "Ni", "Ni", "Ni", "B", "B", "B", "B", "B", "B", "Ni", "Ni", "Ni", "Ni", "Ni", "Ni", "Ni", "Ni", "Ni", "Ni", "Ni", "Ni", "B", "B", "B", "B", "B", "B", "Ni", "Ni", "Ni", "Ni", "Ni", "Ni"], "cartesian_positions_angstrom": [[5.561, 7.212, -15.863], [0.229, 3.47, -15.856], [4.247, 3.459, -15.86], [2.899, 11.012, -15.76], [6.911, 11.021, -15.748], [1.591, 7.274, -15.728], [1.394, 5.21, -15.486], [8.048, 1.415, -15.466], [4.045, 1.397, -15.456], [5.41, 5.178, -15.474], [2.702, 8.952, -15.376], [6.766, 8.919, -15.402], [2.076, 1.991, -15.309], [6.08, 1.985, -15.29], [3.425, 5.761, -15.269], [4.729, 9.519, -15.232], [7.437, 5.8, -15.25], [0.707, 9.485, -15.187], [5.664, 8.145, -14.152], [0.382, 4.412, -14.086], [4.397, 4.408, -14.082], [0.987, 0.264, -13.988], [3.015, 0.666, -13.987], [7.024, 0.66, -13.97], [4.999, 0.244, -13.927], [3.607, 7.779, -13.888], [2.33, 3.977, -13.94], [6.335, 3.996, -13.912], [0.102, 2.454, -13.639], [4.121, 2.448, -13.634], [7.618, 7.743, -13.602], [1.418, 6.144, -13.585], [2.695, 10.003, -13.552], [6.687, 9.964, -13.551], [5.466, 6.22, -13.566], [2.072, 2.081, -12.512], [3.435, 5.57, -12.526], [6.088, 2.07, -12.502], [7.461, 5.525, -12.472], [1.809, 8.054, -12.327], [0.535, 10.157, -12.263], [4.495, 10.154, -12.163], [5.874, 8.137, -11.992], [2.128, 1.354, -10.112], [6.161, 1.344, -10.111], [0.147, 11.272, -10.055], [3.852, 5.718, -10.037], [4.147, 11.317, -10.008], [7.954, 5.714, -10.016], [1.905, 7.201, -9.983], [5.919, 7.048, -9.813], [6.035, 2.805, -8.098], [2.013, 2.791, -8.09], [3.996, 4.222, -8.064], [8.033, 4.223, -8.053], [8.036, 9.945, -8.011], [4.006, 9.948, -8.002], [1.995, 8.552, -7.978], [6.006, 8.573, -7.95], [6.02, 7.095, -6.02], [6.02, 1.419, -6.02], [2.007, 7.095, -6.02], [2.007, 1.419, -6.02], [0.0, 0.0, -6.02], [0.0, 5.676, -6.02], [4.013, 0.0, -6.02], [4.013, 5.676, -6.02], [0.0, 9.932, -4.013], [0.0, 4.257, -4.013], [4.013, 9.932, -4.013], [4.013, 4.257, -4.013], [2.007, 2.838, -4.013], [2.007, 8.514, -4.013], [6.02, 2.838, -4.013], [6.02, 8.514, -4.013], [2.007, 1.419, -2.007], [2.007, 7.095, -2.007], [6.02, 1.419, -2.007], [6.02, 7.095, -2.007], [4.013, 5.676, -2.007], [4.013, 0.0, -2.007], [0.0, 5.676, -2.007], [0.0, 0.0, -2.007], [4.013, 4.257, 0.0], [4.013, 9.932, 0.0], [0.0, 4.257, 0.0], [0.0, 9.932, 0.0], [6.02, 8.514, 0.0], [6.02, 2.838, 0.0], [2.007, 8.514, 0.0], [2.007, 2.838, 0.0], [6.02, 7.095, 2.007], [6.02, 1.419, 2.007], [2.007, 7.095, 2.007], [2.007, 1.419, 2.007], [0.0, 0.0, 2.007], [0.0, 5.676, 2.007], [4.013, 0.0, 2.007], [4.013, 5.676, 2.007], [0.0, 9.932, 4.013], [0.0, 4.257, 4.013], [4.013, 9.932, 4.013], [4.013, 4.257, 4.013], [2.007, 2.838, 4.013], [2.007, 8.514, 4.013], [6.02, 2.838, 4.013], [6.02, 8.514, 4.013], [2.007, 1.419, 6.02], [2.007, 7.095, 6.02], [6.02, 1.419, 6.02], [6.02, 7.095, 6.02], [4.013, 5.676, 6.02], [4.013, 0.0, 6.02], [0.0, 5.676, 6.02], [0.0, 0.0, 6.02], [6.009, 2.866, 7.982], [1.998, 2.864, 7.988], [8.022, 4.255, 8.009], [4.01, 4.264, 8.012], [2.014, 8.503, 8.05], [6.03, 8.501, 8.072], [4.01, 9.925, 8.074], [8.025, 9.926, 8.075], [5.952, 1.392, 9.898], [1.935, 1.419, 9.931], [2.064, 7.053, 10.038], [4.095, 5.648, 10.028], [0.054, 5.629, 10.03], [3.943, 0.015, 10.088], [7.965, 0.013, 10.094], [6.091, 7.088, 10.106], [5.734, 2.422, 12.104], [1.705, 2.5, 12.127], [4.347, 4.461, 12.178], [0.24, 4.528, 12.24], [1.872, 8.099, 12.279], [6.069, 7.842, 12.505], [4.02, 10.873, 12.578], [7.99, 10.92, 12.601], [3.633, 2.468, 13.303], [7.634, 2.485, 13.308], [6.036, 9.994, 13.382], [2.053, 10.076, 13.402], [0.759, 6.383, 13.452], [4.698, 6.259, 13.498], [2.465, 4.646, 13.583], [3.857, 8.509, 13.677], [6.449, 4.643, 13.679], [7.959, 8.641, 13.709], [2.766, 6.655, 13.783], [5.372, 0.948, 13.845], [1.35, 0.982, 13.847], [5.885, 7.922, 14.978], [0.48, 4.181, 14.963], [7.273, 0.338, 14.965], [3.257, 0.354, 14.962], [4.455, 4.173, 15.007], [1.846, 7.976, 15.039], [1.684, 5.868, 15.202], [5.691, 5.856, 15.214], [4.367, 2.118, 15.21], [3.002, 9.685, 15.238], [0.347, 2.125, 15.216], [7.004, 9.663, 15.257], [2.37, 2.618, 15.416], [6.377, 2.613, 15.42], [7.66, 6.37, 15.53], [5.014, 10.156, 15.517], [1.014, 10.17, 15.559], [3.66, 6.402, 15.619], [2.457, 4.594, 16.635], [3.837, 8.436, 16.663], [5.208, 0.856, 16.608], [6.478, 4.597, 16.628], [7.847, 8.399, 16.638], [1.194, 0.875, 16.616], [3.214, 1.366, 16.807], [4.506, 5.088, 16.907], [5.878, 8.907, 16.857], [7.228, 1.366, 16.805], [0.489, 5.123, 16.86], [1.85, 8.907, 16.922], [4.337, 3.074, 17.141], [5.661, 6.865, 17.14], [7.017, 10.667, 17.138], [0.326, 3.097, 17.121], [1.641, 6.854, 17.166], [3.0, 10.679, 17.141], [2.281, 2.551, 18.28], [3.615, 6.342, 18.295], [4.964, 10.126, 18.285], [6.304, 2.55, 18.274], [7.617, 6.338, 18.293], [0.946, 10.131, 18.295], [2.078, 0.52, 18.546], [3.412, 4.302, 18.53], [4.755, 8.089, 18.549], [6.092, 0.515, 18.539], [7.427, 4.302, 18.527], [0.739, 8.089, 18.542], [4.11, 1.009, 18.763], [5.447, 4.795, 18.796], [6.781, 8.581, 18.792], [0.094, 1.009, 18.765], [1.422, 4.794, 18.794], [2.769, 8.583, 18.812], [4.266, 3.03, 19.925], [5.607, 6.822, 19.942], [6.952, 10.608, 19.946], [0.253, 3.03, 19.928], [1.588, 6.82, 19.943], [2.943, 10.613, 19.948], [4.966, 11.098, 20.181], [6.295, 3.521, 20.178], [7.626, 7.315, 20.199], [0.95, 11.099, 20.181], [2.276, 3.528, 20.18], [3.618, 7.31, 20.199], [6.097, 1.489, 20.433], [7.436, 5.275, 20.439], [0.74, 9.06, 20.447], [2.083, 1.49, 20.438], [3.418, 5.274, 20.436], [4.763, 9.063, 20.446], [4.047, 0.956, 21.584], [5.383, 4.753, 21.566], [6.722, 8.536, 21.607], [0.03, 0.955, 21.585], [1.373, 4.762, 21.581], [2.708, 8.536, 21.593], [3.845, 10.269, 21.869], [5.182, 2.71, 21.83], [6.525, 6.499, 21.85], [7.856, 10.266, 21.872], [1.17, 2.713, 21.831], [2.508, 6.507, 21.842], [5.875, 10.764, 22.103], [7.212, 3.211, 22.075], [0.526, 7.005, 22.101], [1.848, 10.761, 22.097], [3.199, 3.211, 22.072], [4.543, 7.001, 22.096], [6.048, 1.449, 23.227], [7.38, 5.235, 23.234], [0.683, 9.023, 23.302], [2.041, 1.445, 23.218], [3.349, 5.241, 23.216], [4.713, 9.016, 23.269], [6.737, 9.504, 23.548], [0.065, 1.942, 23.447], [1.352, 5.744, 23.526], [2.732, 9.519, 23.482], [4.078, 1.942, 23.445], [5.418, 5.723, 23.456], [7.856, 11.268, 23.769], [1.18, 3.703, 23.722], [2.488, 7.494, 23.755], [3.85, 11.261, 23.765], [5.193, 3.71, 23.723], [6.552, 7.484, 23.777]]}, "structure_relaxed_in_r2scan": {"lattice_angstrom": [[8.027, 0.0, 0.0], [0.0, 11.351, 0.0], [-1.066, -0.297, 40.625]], "species": ["Ni", "Ni", "Ni", "Ni", "Ni", "Ni", "B", "B", "B", "B", "B", "B", "Ni", "Ni", "Ni", "Ni", "Ni", "Ni", "B", "B", "B", "Ni", "B", "B", "Ni", "Ni", "Ni", "Ni", "Ni", "Ni", "Ni", "Ni", "Ni", "Ni", "Ni", "Ge", "Ge", "Ge", "Ge", "Ge", "Ge", "Ge", "Ge", "Ge", "Ge", "Ge", "Ge", "Ge", "Ge", "Ge", "Ge", "Ge", "Ge", "Ge", "Ge", "Ge", "Ge", "Ge", "Ge", "Ge", "Ge", "Ge", "Ge", "Ge", "Ge", "Ge", "Ge", "Ge", "Ge", "Ge", "Ge", "Ge", "Ge", "Ge", "Ge", "Ge", "Ge", "Ge", "Ge", "Ge", "Ge", "Ge", "Ge", "Ge", "Ge", "Ge", "Ge", "Ge", "Ge", "Ge", "Ge", "Ge", "Ge", "Ge", "Ge", "Ge", "Ge", "Ge", "Ge", "Ge", "Ge", "Ge", "Ge", "Ge", "Ge", "Ge", "Ge", "Ge", "Ge", "Ge", "Ge", "Ge", "Ge", "Ge", "Ge", "Ge", "Ge", "Ge", "Ge", "Ge", "Ge", "Ge", "Ge", "Ge", "Ge", "Ge", "Ge", "Ge", "Ge", "Ge", "Ge", "Ge", "Ge", "Ge", "Ge", "Ge", "Ge", "Ge", "Ge", "Ni", "Ni", "Ni", "Ni", "Ni", "Ni", "Ni", "Ni", "Ni", "Ni", "B", "Ni", "Ni", "Ni", "Ni", "Ni", "Ni", "Ni", "Ni", "B", "B", "B", "B", "B", "B", "Ni", "Ni", "Ni", "Ni", "Ni", "Ni", "Ni", "Ni", "Ni", "Ni", "Ni", "Ni", "B", "B", "B", "B", "B", "B", "Ni", "Ni", "Ni", "Ni", "Ni", "Ni", "Ni", "Ni", "Ni", "Ni", "Ni", "Ni", "B", "B", "B", "B", "B", "B", "Ni", "Ni", "Ni", "Ni", "Ni", "Ni", "Ni", "Ni", "Ni", "Ni", "Ni", "Ni", "B", "B", "B", "B", "B", "B", "Ni", "Ni", "Ni", "Ni", "Ni", "Ni", "Ni", "Ni", "Ni", "Ni", "Ni", "Ni", "B", "B", "B", "B", "B", "B", "Ni", "Ni", "Ni", "Ni", "Ni", "Ni", "Ni", "Ni", "Ni", "Ni", "Ni", "Ni", "B", "B", "B", "B", "B", "B", "Ni", "Ni", "Ni", "Ni", "Ni", "Ni"], "cartesian_positions_angstrom": [[5.544, 7.22, -15.851], [0.205, 3.47, -15.841], [4.22, 3.465, -15.846], [2.889, 11.006, -15.752], [6.899, 11.029, -15.767], [1.566, 7.276, -15.731], [1.382, 5.22, -15.491], [8.048, 1.419, -15.488], [4.04, 1.409, -15.487], [5.399, 5.189, -15.488], [2.702, 8.942, -15.366], [6.76, 8.948, -15.439], [2.063, 2.002, -15.286], [6.072, 2.0, -15.273], [3.409, 5.787, -15.244], [4.732, 9.524, -15.226], [7.426, 5.815, -15.232], [0.712, 9.497, -15.175], [5.704, 8.162, -14.157], [0.372, 4.425, -14.088], [4.391, 4.417, -14.089], [0.973, 0.271, -13.962], [3.004, 0.683, -13.998], [7.013, 0.671, -13.988], [4.983, 0.26, -13.918], [3.639, 7.82, -13.794], [2.318, 3.998, -13.894], [6.327, 4.018, -13.86], [0.081, 2.452, -13.636], [4.099, 2.448, -13.637], [7.612, 7.773, -13.504], [1.419, 6.163, -13.579], [2.693, 10.032, -13.542], [6.688, 9.995, -13.589], [5.47, 6.23, -13.562], [2.05, 2.083, -12.501], [3.446, 5.57, -12.508], [6.062, 2.079, -12.494], [7.472, 5.539, -12.451], [1.83, 8.044, -12.268], [0.526, 10.1, -12.283], [4.52, 10.128, -12.182], [5.826, 8.096, -11.972], [2.115, 1.347, -10.107], [6.154, 1.338, -10.106], [0.136, 11.245, -10.074], [3.88, 5.714, -10.016], [4.137, 11.297, -10.022], [7.978, 5.711, -9.998], [1.931, 7.188, -9.947], [5.949, 7.037, -9.786], [6.047, 2.804, -8.092], [2.025, 2.793, -8.084], [4.012, 4.214, -8.063], [8.044, 4.216, -8.052], [8.039, 9.944, -8.008], [4.01, 9.944, -8.0], [1.999, 8.556, -7.965], [6.012, 8.576, -7.941], [6.02, 7.095, -6.02], [6.02, 1.419, -6.02], [2.007, 7.095, -6.02], [2.007, 1.419, -6.02], [0.0, 0.0, -6.02], [0.0, 5.676, -6.02], [4.013, 0.0, -6.02], [4.013, 5.676, -6.02], [0.0, 9.932, -4.013], [0.0, 4.257, -4.013], [4.013, 9.932, -4.013], [4.013, 4.257, -4.013], [2.007, 2.838, -4.013], [2.007, 8.514, -4.013], [6.02, 2.838, -4.013], [6.02, 8.514, -4.013], [2.007, 1.419, -2.007], [2.007, 7.095, -2.007], [6.02, 1.419, -2.007], [6.02, 7.095, -2.007], [4.013, 5.676, -2.007], [4.013, 0.0, -2.007], [0.0, 5.676, -2.007], [0.0, 0.0, -2.007], [4.013, 4.257, 0.0], [4.013, 9.932, 0.0], [0.0, 4.257, 0.0], [0.0, 9.932, 0.0], [6.02, 8.514, 0.0], [6.02, 2.838, 0.0], [2.007, 8.514, 0.0], [2.007, 2.838, 0.0], [6.02, 7.095, 2.007], [6.02, 1.419, 2.007], [2.007, 7.095, 2.007], [2.007, 1.419, 2.007], [0.0, 0.0, 2.007], [0.0, 5.676, 2.007], [4.013, 0.0, 2.007], [4.013, 5.676, 2.007], [0.0, 9.932, 4.013], [0.0, 4.257, 4.013], [4.013, 9.932, 4.013], [4.013, 4.257, 4.013], [2.007, 2.838, 4.013], [2.007, 8.514, 4.013], [6.02, 2.838, 4.013], [6.02, 8.514, 4.013], [2.007, 1.419, 6.02], [2.007, 7.095, 6.02], [6.02, 1.419, 6.02], [6.02, 7.095, 6.02], [4.013, 5.676, 6.02], [4.013, 0.0, 6.02], [0.0, 5.676, 6.02], [0.0, 0.0, 6.02], [6.001, 2.869, 7.981], [1.992, 2.866, 7.984], [8.014, 4.255, 8.002], [3.999, 4.266, 8.008], [2.007, 8.505, 8.046], [6.022, 8.5, 8.07], [4.008, 9.925, 8.07], [8.022, 9.925, 8.072], [5.959, 1.402, 9.91], [1.941, 1.432, 9.94], [2.032, 7.067, 10.043], [4.057, 5.649, 10.022], [0.025, 5.637, 10.012], [3.941, 0.016, 10.085], [7.966, 0.014, 10.09], [6.058, 7.086, 10.103], [5.697, 2.424, 12.12], [1.672, 2.505, 12.138], [4.32, 4.446, 12.168], [0.211, 4.515, 12.218], [1.822, 8.086, 12.293], [6.012, 7.865, 12.483], [4.027, 10.796, 12.548], [8.006, 10.849, 12.57], [3.597, 2.441, 13.33], [7.608, 2.481, 13.337], [6.035, 9.999, 13.402], [2.053, 10.059, 13.415], [0.748, 6.339, 13.474], [4.69, 6.24, 13.502], [2.456, 4.635, 13.61], [3.832, 8.479, 13.686], [6.44, 4.635, 13.705], [7.918, 8.606, 13.718], [2.751, 6.646, 13.771], [5.322, 0.935, 13.853], [1.308, 0.97, 13.847], [5.854, 7.91, 14.987], [0.454, 4.178, 14.986], [7.254, 0.323, 14.952], [3.233, 0.336, 14.957], [4.43, 4.157, 15.005], [1.811, 7.956, 15.046], [1.67, 5.868, 15.233], [5.67, 5.859, 15.237], [4.335, 2.097, 15.248], [2.999, 9.673, 15.25], [0.319, 2.104, 15.251], [7.001, 9.655, 15.271], [2.346, 2.61, 15.438], [6.355, 2.61, 15.434], [7.652, 6.37, 15.538], [5.012, 10.152, 15.531], [1.006, 10.156, 15.559], [3.651, 6.4, 15.606], [2.468, 4.593, 16.633], [3.842, 8.422, 16.661], [5.208, 0.841, 16.616], [6.489, 4.594, 16.625], [7.849, 8.391, 16.649], [1.195, 0.852, 16.62], [3.221, 1.354, 16.808], [4.517, 5.09, 16.9], [5.877, 8.898, 16.866], [7.234, 1.353, 16.796], [0.493, 5.116, 16.883], [1.858, 8.903, 16.916], [4.343, 3.069, 17.135], [5.667, 6.854, 17.143], [7.02, 10.66, 17.132], [0.331, 3.08, 17.122], [1.649, 6.844, 17.166], [3.004, 10.67, 17.14], [2.285, 2.554, 18.266], [3.614, 6.342, 18.29], [4.964, 10.127, 18.29], [6.304, 2.548, 18.26], [7.618, 6.343, 18.294], [0.944, 10.129, 18.297], [2.082, 0.526, 18.543], [3.418, 4.307, 18.528], [4.76, 8.093, 18.546], [6.095, 0.52, 18.542], [7.432, 4.306, 18.523], [0.744, 8.094, 18.544], [4.113, 1.017, 18.764], [5.45, 4.799, 18.788], [6.786, 8.59, 18.792], [0.096, 1.014, 18.761], [1.43, 4.804, 18.789], [2.774, 8.59, 18.802], [4.272, 3.034, 19.913], [5.611, 6.82, 19.93], [6.96, 10.609, 19.936], [0.259, 3.033, 19.912], [1.595, 6.823, 19.934], [2.949, 10.611, 19.932], [4.978, 11.102, 20.174], [6.307, 3.529, 20.166], [7.639, 7.318, 20.194], [0.963, 11.105, 20.173], [2.286, 3.534, 20.172], [3.629, 7.315, 20.189], [6.116, 1.501, 20.423], [7.448, 5.28, 20.437], [0.757, 9.068, 20.45], [2.1, 1.501, 20.425], [3.43, 5.281, 20.437], [4.774, 9.068, 20.445], [4.055, 0.968, 21.557], [5.391, 4.76, 21.555], [6.728, 8.545, 21.581], [0.041, 0.966, 21.56], [1.374, 4.769, 21.566], [2.718, 8.545, 21.576], [3.86, 10.287, 21.849], [5.197, 2.722, 21.818], [6.537, 6.511, 21.834], [7.871, 10.28, 21.863], [1.186, 2.726, 21.816], [2.518, 6.516, 21.836], [5.896, 10.785, 22.085], [7.233, 3.226, 22.064], [0.542, 7.025, 22.093], [1.874, 10.782, 22.08], [3.218, 3.228, 22.062], [4.559, 7.015, 22.085], [6.072, 1.456, 23.204], [7.397, 5.244, 23.214], [0.713, 9.037, 23.282], [2.058, 1.454, 23.2], [3.371, 5.248, 23.204], [4.739, 9.029, 23.238], [6.778, 9.52, 23.506], [0.091, 1.958, 23.425], [1.388, 5.758, 23.498], [2.765, 9.528, 23.46], [4.104, 1.955, 23.424], [5.441, 5.732, 23.439], [7.91, 11.289, 23.745], [1.214, 3.72, 23.708], [2.526, 7.511, 23.736], [3.89, 11.282, 23.735], [5.228, 3.72, 23.71], [6.587, 7.502, 23.747]]}}], "notes_on_the_results": {"notes": ["the chemical potentials given are in the middle of the range that the two crystals allow; the search could add or remove atoms at those, as if from a reservoir, and the interface energy includes what that gained; had the two crystals been their only source, with pure elements left over, the same cells would give about 1.1 J/m², or less if those elements reacted in turn"]}, "run_times": ["structure search with the learned potential PET-MAD, 3 runs (247 to 297 atoms): 856 to 1,958 s each on 16 vCPUs (AMD EPYC, Intel Xeon).", "r²SCAN relaxation in our DFT code, 2 runs (260 to 297 atoms): 243 to 380 s each on 60 vCPUs (AMD EPYC).", "r²SCAN single point in our DFT code (297 atoms): 1,646 s on 60 vCPUs (AMD EPYC).", "r²SCAN single point in our DFT code (260 atoms): 203 s on 60 vCPUs (AMD EPYC)."]}